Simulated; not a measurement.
{"material": "amorphous SiO₂/largely crystalline HfO₂ with an oxide layer of 50% Pm and 50% Zr, at 3.6×10¹⁴ cations/cm²", "family": "thinner and thicker dipole layers between amorphous silica and largely crystalline hafnia", "design": {"dopant": "Pm", "codopant": "Zr", "share": 50, "cations": 4}, "added_cations_1e14_per_cm2": {"Pm": 1.81, "Zr": 1.81}, "method": "Learned potentials made this structure. NEP89 quenched the two films, and PET-MAD relaxed them, and then, with every mass set to 25 u, melted the middle of the stack at 5000 K, held it at 3200 K for 4.5 ps, cooled it to 1400 K in 9 ps and then to 100 K, and relaxed it. r²SCAN in our DFT code at 500 eV (PAW, Γ point, dipole correction) then relaxed it for up to 12 steps, towards 0.12 eV/Å. Atoms tagged 0 stayed where the potentials put them, and those tagged 2 moved as one body. The undoped stacks' and crystalline oxides' values were calculated beforehand in our DFT code, with the same PAW files. A threshold shift is the vacuum step of a blank, which is the same stack with a layer of HfO₂, less this stack's. The learned potential is poor for open 4f shells, so it melted La in place of Pm, and only the DFT relaxation tells the two apart. There Pm is trivalent, with its 4f electrons held in the core, so their levels are left out of the gap. The blank's layer has as many cations as this one. What HSE06 adds to the blank is taken from a blank with eight. No cell was tested for whether bonds still join the silica to the hafnia.", "check_against_measurements": "At this dose the method failed its check. With La, Al and Y, mean shifts from the blank were 0.165 V off, where predicting no shift gives 0.166, though the three came out in the measured order. From the stack with no layer, which wasn't the check's zero, they were 0.05 V off. The measured values were interpolated or scaled from other doses, and the other elements and quantities are unchecked at this one. No measured shift was compared for Pm. No measured shift was compared for Zr.", "limits": "There is no silicon channel, gate metal or fixed charge, and the layer was put at the interface by hand. The potentials have no explicit long-range electrostatics. PET-MAD's energies favour large dipoles more than r²SCAN's do, so it probably exaggerates differences between layers. The slab's free faces can set its gap. The melt's height is fixed by an assumed volume for each oxide, which the added thickness mostly repeats.", "note": "This is one small glass. Its step scatters from glass to glass by 0.6 to 1.2 V, depending on the layer, so only the mean of many is a prediction. A state's shares are as our DFT code divides it among the atoms, and another division would give other shares.", "caution": "Some of these results are doubtful; see the notes after them.", "zero_of_the_shifts": "The blank only adds HfO₂ to HfO₂, which should shift nothing, yet its vacuum step lies 0.21 ± 0.05 V from that of the stack with no layer, for an unknown cause. So the zero of these shifts is unsure by about that much, and those from the blank were mostly more negative than the measured ones.", "threshold_shift_of_all_cells_V": {"mean": -0.258, "standard_error": 0.069, "cells": 127, "mean_from_the_stack_with_no_layer": -0.045}, "r2SCAN": {"vacuum_step_hafnia_less_silica_eV": -0.781, "slab_gap_eV": 3.663, "highest_filled_state_shares": {"O": 0.94, "Si": 0.03, "Hf": 0.02, "Zr": 0.0, "Pm": 0.01}, "lowest_empty_state_shares": {"O": 0.63, "Si": 0.37, "Hf": 0.0, "Zr": 0.0, "Pm": 0.0}, "threshold_shift_V": -0.63, "largest_force_left_eV_per_angstrom": 0.092, "dopants": {"Pm": {"effective_coordination_number": 4.68, "oxygen_bond_angstrom": 2.346, "share_of_its_oxygens_on_Si": 0.45, "share_of_its_oxygens_on_Hf": 0.55}, "Zr": {"effective_coordination_number": 5.24, "oxygen_bond_angstrom": 2.082, "share_of_its_oxygens_on_Si": 0.7, "share_of_its_oxygens_on_Hf": 0.3}}, "Si_O_Si_bridges": 41, "oxygens_on_one_Si": 13, "O_O_bonds": 0}, "structure_from_the_learned_potentials": {"cell_angstrom": [10.5, 10.5, 28.0], "elements": "O Si O Si O O Si Si O Si O Si O O O O Si O O O O Si Si O O O Si O O O O O Si O O O O Si O O O O Si O O Si Si Si O O O Si O O Si O O O O O O Si Si O O O O O Si Si Si Si O Hf O O Hf O O O Hf Hf O O O Hf O Hf O Hf O O Hf O O O O Hf O O O O O Hf Hf O O Hf Hf O O Hf Hf O Hf O O Hf O O O O O O O O Hf O Hf O Hf O O O O O O Hf O O O Hf Hf Hf Zr O Zr Pm O O O O O O Pm", "tags": "00111000011111000101011110011001010101110110101111110011011000000000001111222222211212111121222212111111212122222222212111122221112212121111211111111111111", "positions_angstrom": [[10.264, 2.8, 5.443], [2.263, 7.018, 6.987], [0.687, 8.656, 15.366], [6.611, 9.211, 12.381], [3.715, 6.458, 10.814], [3.798, 2.827, 8.232], [10.419, 5.594, 7.483], [8.931, 3.667, 5.952], [3.517, 6.931, 5.984], [1.962, 7.649, 15.251], [6.41, 1.862, 9.972], [4.525, 2.539, 9.669], [5.084, 8.813, 12.79], [4.243, 0.987, 10.058], [2.628, 7.058, 8.568], [5.298, 7.05, 7.808], [6.586, 6.3, 8.4], [7.588, 7.901, 12.449], [7.691, 7.498, 8.465], [8.888, 6.448, 10.466], [1.378, 5.684, 6.804], [10.366, 1.509, 12.003], [4.489, 8.368, 14.222], [8.976, 2.267, 9.705], [0.474, 0.351, 10.972], [4.754, 1.205, 6.291], [3.985, 2.627, 6.628], [6.375, 9.722, 10.778], [0.475, 3.0, 11.554], [5.816, 10.239, 8.261], [1.142, 0.468, 6.073], [2.929, 7.904, 13.995], [9.658, 3.0, 8.513], [4.383, 9.521, 15.334], [2.437, 2.69, 6.079], [1.111, 3.669, 15.496], [10.167, 6.987, 8.259], [4.931, 5.411, 10.967], [4.466, 3.842, 10.56], [7.097, 10.487, 13.188], [7.506, 3.908, 5.165], [1.552, 8.303, 10.553], [5.738, 0.265, 9.795], [3.308, 9.922, 7.383], [7.479, 3.866, 11.325], [5.055, 7.336, 6.221], [0.584, 9.542, 9.996], [9.072, 7.516, 9.323], [6.152, 5.815, 9.92], [8.652, 1.601, 11.949], [9.556, 8.96, 9.853], [0.738, 4.609, 11.949], [1.452, 8.335, 6.479], [1.031, 9.946, 8.48], [2.246, 6.848, 10.17], [9.874, 5.24, 12.556], [5.306, 8.948, 5.997], [1.325, 5.592, 10.717], [5.611, 5.381, 12.43], [5.923, 6.235, 5.355], [10.247, 4.506, 8.665], [1.723, 9.815, 7.058], [6.281, 4.722, 5.926], [6.855, 5.044, 7.416], [4.933, 3.802, 5.998], [8.547, 2.899, 7.334], [9.44, 5.187, 6.261], [0.447, 2.175, 7.928], [0.943, 2.064, 6.358], [4.836, 10.209, 6.956], [2.041, 4.696, 14.681], [7.843, 2.433, 10.823], [3.658, 4.587, 15.152], [0.484, 9.264, 17.373], [0.594, 6.381, 22.771], [0.589, 8.822, 22.833], [9.344, 2.434, 22.41], [2.34, 6.43, 20.813], [4.09, 6.38, 22.77], [2.341, 1.182, 20.829], [2.34, 7.676, 22.402], [4.025, 4.216, 17.259], [6.839, 3.538, 15.434], [9.34, 9.155, 21.02], [9.413, 0.066, 17.133], [5.843, 2.434, 22.41], [5.585, 3.024, 17.824], [6.002, 1.344, 18.767], [2.656, 7.756, 16.742], [2.377, 6.664, 18.692], [5.838, 6.434, 20.812], [4.147, 5.265, 19.086], [0.593, 5.017, 21.294], [2.341, 3.9, 21.013], [7.592, 8.823, 22.835], [0.591, 3.579, 22.829], [5.839, 5.427, 16.935], [9.341, 7.678, 22.403], [5.902, 8.111, 17.201], [9.287, 7.945, 17.121], [7.527, 5.262, 19.079], [5.983, 0.139, 17.204], [2.286, 10.275, 17.3], [9.298, 6.589, 18.69], [4.091, 10.269, 21.311], [0.514, 0.002, 19.174], [9.344, 6.43, 20.816], [0.391, 4.027, 17.332], [7.592, 10.27, 21.313], [5.843, 3.905, 21.016], [7.592, 1.137, 22.788], [2.342, 2.432, 22.411], [0.591, 10.269, 21.311], [9.345, 3.9, 21.011], [7.594, 5.017, 21.292], [0.594, 1.135, 22.787], [4.089, 8.821, 22.831], [9.366, 1.424, 18.651], [4.092, 1.135, 22.786], [3.032, 2.573, 17.605], [4.046, 7.855, 18.853], [0.45, 5.261, 19.164], [0.609, 2.516, 18.692], [5.842, 9.159, 21.023], [7.595, 3.579, 22.825], [5.842, 1.186, 20.829], [5.84, 7.677, 22.402], [9.242, 5.274, 17.1], [7.586, 9.226, 17.424], [7.668, 0.014, 19.155], [4.091, 5.016, 21.294], [2.34, 9.155, 21.02], [9.21, 2.729, 16.961], [9.342, 1.181, 20.83], [2.203, 5.17, 17.382], [7.589, 6.382, 22.766], [4.142, 0.26, 19.113], [2.252, 1.201, 18.716], [0.681, 7.792, 18.741], [7.708, 5.741, 14.088], [4.09, 3.578, 22.827], [7.491, 3.916, 17.342], [4.242, 9.343, 17.294], [5.861, 6.692, 18.654], [5.859, 5.2, 14.629], [5.308, 7.08, 14.747], [7.916, 5.746, 12.018], [8.416, 1.034, 14.636], [10.448, 1.102, 13.543], [7.608, 7.782, 18.977], [7.694, 2.536, 18.924], [1.944, 4.547, 13.066], [7.935, 9.296, 15.406], [1.324, 6.171, 15.002], [9.053, 7.518, 14.734]]}, "structure_after_r2SCAN": {"cell_angstrom": [10.5, 10.5, 28.0], "elements": "O Si O Si O O Si Si O Si O Si O O O O Si O O O O Si Si O O O Si O O O O O Si O O O O Si O O O O Si O O Si Si Si O O O Si O O Si O O O O O O Si Si O O O O O Si Si Si Si O Hf O O Hf O O O Hf Hf O O O Hf O Hf O Hf O O Hf O O O O Hf O O O O O Hf Hf O O Hf Hf O O Hf Hf O Hf O O Hf O O O O O O O O Hf O Hf O Hf O O O O O O Hf O O O Hf Hf Hf Zr O Zr Pm O O O O O O Pm", "tags": "00111000011111000101011110011001010101110110101111110011011000000000001111222222211212111121222212111111212122222222212111122221112212121111211111111111111", "positions_angstrom": [[10.264, 2.8, 5.443], [2.263, 7.018, 6.987], [0.587, 8.515, 15.094], [6.573, 9.245, 12.332], [3.692, 6.437, 10.81], [3.798, 2.827, 8.232], [10.419, 5.594, 7.483], [8.931, 3.667, 5.952], [3.517, 6.931, 5.984], [1.881, 7.527, 15.002], [6.374, 1.871, 9.94], [4.536, 2.524, 9.663], [5.057, 8.709, 12.618], [4.23, 0.972, 10.05], [2.628, 7.058, 8.568], [5.298, 7.05, 7.808], [6.586, 6.3, 8.4], [7.633, 7.989, 12.443], [7.691, 7.498, 8.465], [8.883, 6.477, 10.466], [1.378, 5.684, 6.804], [10.301, 1.479, 12.001], [4.379, 8.266, 14.01], [8.957, 2.215, 9.661], [0.451, 0.323, 10.992], [4.754, 1.205, 6.291], [3.985, 2.627, 6.628], [6.402, 9.695, 10.709], [0.387, 2.96, 11.487], [5.816, 10.239, 8.261], [1.142, 0.468, 6.073], [2.816, 7.848, 13.731], [9.658, 3.0, 8.513], [4.279, 9.425, 15.115], [2.437, 2.69, 6.079], [1.101, 3.519, 15.298], [10.167, 6.987, 8.259], [4.913, 5.395, 10.932], [4.448, 3.835, 10.538], [6.879, 10.592, 13.103], [7.506, 3.908, 5.165], [1.526, 8.285, 10.545], [5.72, 0.256, 9.788], [3.308, 9.922, 7.383], [7.506, 3.878, 11.221], [5.055, 7.336, 6.221], [0.573, 9.537, 9.992], [9.07, 7.53, 9.313], [6.139, 5.811, 9.902], [8.587, 1.572, 11.91], [9.544, 8.979, 9.824], [0.706, 4.558, 11.863], [1.452, 8.335, 6.479], [1.031, 9.946, 8.48], [2.228, 6.834, 10.161], [9.858, 5.195, 12.5], [5.306, 8.948, 5.997], [1.293, 5.569, 10.652], [5.632, 5.335, 12.367], [5.923, 6.235, 5.355], [10.247, 4.506, 8.665], [1.723, 9.815, 7.058], [6.281, 4.722, 5.926], [6.855, 5.044, 7.416], [4.933, 3.802, 5.998], [8.547, 2.899, 7.334], [9.44, 5.187, 6.261], [0.447, 2.175, 7.928], [0.943, 2.064, 6.358], [4.836, 10.209, 6.956], [2.043, 4.557, 14.512], [7.828, 2.42, 10.771], [3.65, 4.43, 14.974], [0.398, 9.135, 17.12], [0.507, 6.253, 22.527], [0.502, 8.695, 22.589], [9.257, 2.307, 22.166], [2.253, 6.302, 20.568], [4.003, 6.252, 22.526], [2.254, 1.055, 20.584], [2.253, 7.548, 22.158], [3.964, 4.074, 17.064], [6.886, 3.38, 15.181], [9.254, 9.027, 20.776], [9.345, -0.062, 16.907], [5.756, 2.307, 22.166], [5.539, 2.892, 17.554], [5.914, 1.222, 18.529], [2.556, 7.655, 16.499], [2.289, 6.541, 18.452], [5.751, 6.306, 20.568], [4.082, 5.142, 18.85], [0.506, 4.889, 21.05], [2.254, 3.773, 20.769], [7.505, 8.695, 22.591], [0.505, 3.451, 22.585], [5.803, 5.295, 16.7], [9.254, 7.551, 22.159], [5.816, 7.994, 16.974], [9.173, 7.81, 16.839], [7.443, 5.139, 18.846], [5.896, 0.031, 16.968], [2.181, 10.163, 17.044], [9.218, 6.462, 18.437], [4.004, 10.141, 21.067], [0.425, -0.149, 18.935], [9.257, 6.303, 20.572], [0.334, 3.889, 17.108], [7.506, 10.143, 21.069], [5.756, 3.777, 20.771], [7.506, 1.009, 22.544], [2.255, 2.304, 22.167], [0.504, 10.141, 21.067], [9.258, 3.773, 20.767], [7.508, 4.889, 21.048], [0.508, 1.008, 22.543], [4.002, 8.693, 22.587], [9.292, 1.283, 18.421], [4.006, 1.007, 22.542], [2.976, 2.452, 17.443], [3.957, 7.727, 18.615], [0.382, 5.135, 18.92], [0.532, 2.373, 18.454], [5.756, 9.031, 20.779], [7.508, 3.452, 22.581], [5.755, 1.059, 20.584], [5.754, 7.549, 22.158], [9.181, 5.109, 16.901], [7.494, 9.125, 17.188], [7.575, -0.108, 18.913], [4.004, 4.889, 21.05], [2.253, 9.028, 20.776], [9.143, 2.567, 16.713], [9.255, 1.054, 20.586], [2.142, 5.043, 17.156], [7.503, 6.254, 22.522], [4.057, 0.118, 18.868], [2.164, 1.054, 18.483], [0.581, 7.657, 18.476], [7.684, 5.791, 14.034], [4.004, 3.45, 22.583], [7.459, 3.775, 17.125], [4.149, 9.223, 17.064], [5.791, 6.577, 18.425], [5.846, 5.129, 14.525], [5.119, 6.955, 14.578], [7.911, 5.725, 11.984], [8.254, 1.097, 14.53], [10.319, 1.092, 13.544], [7.538, 7.661, 18.737], [7.624, 2.405, 18.689], [1.968, 4.425, 12.896], [7.833, 9.339, 15.19], [1.325, 6.024, 14.797], [8.968, 7.642, 14.49]]}, "notes_on_the_results": {"known_limit": "Where our DFT code holds a lanthanide's 4f shell in the core, it uses pslibrary's PAW files with an added f projector. That projector was set by agreement with VASP, so a repeat in VASP isn't wholly independent. "}, "run_times": ["melt and quench of 2 cells with the learned potential PET-MAD, 64 runs (155 atoms): 2,363 to 4,359 s each on 4 vCPUs (AMD EPYC, Intel Xeon).", "r²SCAN relaxation in our DFT code, 127 runs (155 atoms): 109 to 729 s each on 16 vCPUs (AMD EPYC, Intel Xeon).", "HSE06 single point in our DFT code, 4 runs (155 atoms): 402 to 594 s each on 16 vCPUs (AMD EPYC)."]}